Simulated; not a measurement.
{"formula": "ReNCl4", "space_group": "I4", "property": "relaxed structure and formation energy", "method": {"name": "r²SCAN+rVV10", "program": "our DFT code", "known_error": "On crystals of molecules or chains in our tests, it missed measured formation enthalpies by 0.07 eV per atom and volumes by 3% on average. Its competing phases and elements may have used any of our builds. Put on one zero, their energies agreed within 0.13 meV per atom in nine of ten, but about one magnetic run in fifty ended in another state."}, "notes": ["A learned potential took the relaxation's first steps, and DFT finished it. No distortion of lower symmetry was looked for, except any that an order of spins or orbitals brings, so the crystal may be unstable against one.", "The values with spin–orbit coupling rest on a further run, with no atom moved. All the others leave it out. In our tests on six compounds, our DFT code and VASP differed by 0.01 eV per atom on average in the coupling's effect on the formation energy.", "The hull is built from a list of measured and predicted phases of these elements, in the same method. Most of those were relaxed by a learned potential and then loosely by DFT, which in a few left the potential's cell as it was.", "In our tests the cohesive energies of 22 transition metals missed by 0.4 eV per atom on average, and a compound carries its elements' errors in proportion.", "The formation energy is relative to hcp Re, N₂ molecules and Cl₂ molecules.", "The gap of a halide in r²SCAN+rVV10 is typically 25 to 35% too narrow, by our tests."], "caution": "Some of these results are doubtful; see the notes after them.", "values": {"formation_energy_eV_per_atom": -0.647, "energy_above_hull_meV_per_atom": 108, "cohesive_energy_eV_per_atom": 3.65, "band_gap_eV": 1.14, "gap_is_direct": false, "least_direct_gap_eV": 1.37, "density_g_per_cm3": 4.2, "volume_Å3_per_atom": 22.52, "magnetic_order": "none", "formation_energy_with_spin_orbit_eV_per_atom": -0.633, "band_gap_with_spin_orbit_eV": 1.13, "least_direct_gap_with_spin_orbit_eV": 1.33, "dimensions_of_bonding": 1, "is_polar": true, "nearest_neighbours_Å": {"Re–N": 1.67, "Re–Cl": 2.29}, "neighbours": {"Re": "2 N at 1.67 and 2.34 Å and 4 Cl at 2.29 Å [ReN₂Cl₄ octahedron, uneven bonds, angles 81 to 99°]", "N": "2 Re at 1.67 and 2.34 Å (180° apart)", "Cl": "1 Re at 2.29 Å"}, "lowest_mixture_of_other_formulas": [{"formula": "ReCl4", "space_group": "P2/c", "share_of_atoms": 0.833, "formation_energy_eV_per_atom": -0.897, "structure_is_from": "the Materials Project"}, {"formula": "N2", "space_group": "P4_2/mnm", "share_of_atoms": 0.167, "formation_energy_eV_per_atom": -0.047, "structure_is_from": "the Materials Project"}], "energy_above_that_mixture_meV_per_atom": 108}, "structure": {"cell": {"a": 8.216, "c": 4.002}, "sites": [["Re", "2a", 0, 0, 0], ["N", "2a", 0, 0, 0.4161], ["Cl", "8c", 0.0756, 0.7351, 0.9121]], "relaxed_in": "r²SCAN+rVV10", "before_relaxation": {"source": "a calculated one from the Materials Project", "space_group": "I4", "cell": {"a": 8.802, "c": 4.106}, "sites": [["Re", "2a", 0, 0, 0], ["N", "2a", 0, 0, 0.4118], ["Cl", "8c", 0.0677, 0.75, 0.9142]]}}, "notes_on_the_results": {"notes": ["Through its 2 N and 4 Cl, Re shares corners with 2 Re (Re–N–Re 180°).", "The strongest bonds, judged by their lengths, form chains, and the shortest contact between those is Cl–Cl at 3.50 Å.", "Learned potentials relaxed some other structures of this formula and put them higher, and DFT didn't calculate them, so one may still be lower.", "No moments survive from a start with parallel spins.", "The band gap is indirect, from a point near k = (0.5, 0.5, 0.4) to Γ. The least direct gap lies at a point near k = (0, 0, 0.27). Here k is in the reciprocal axes of the conventional cell."]}, "run_times": {"relaxation_and_ground_state": ["Our DFT code, r²SCAN+rVV10 single point, 2 runs (6 atoms): 7 s (45 k-points) and 9 s (81 k-points, spin-polarised) on 4 vCPUs (AMD EPYC).", "Our DFT code, r²SCAN+rVV10 relaxation (6 atoms, 81 k-points, 8 steps): 11 s on 4 vCPUs (AMD EPYC).", "Our DFT code, r²SCAN+rVV10 relaxation (6 atoms, 320 k-points, 2 steps): 7 s on 16 vCPUs (AMD EPYC).", "Our DFT code, r²SCAN+rVV10 single point with band energies, 3 runs (6 atoms, 81 k-points): from 7 s (bands at 32 k-points) to 11 s (bands at 80 k-points) on 4 vCPUs (AMD EPYC), summing to 25 s.", "Our DFT code, r²SCAN+rVV10+SOC single point with band energies (6 atoms, 45 k-points, bands at 11 k-points): 11 s on 4 vCPUs (AMD EPYC).", "Together these used 6.1 vCPU-minutes."]}}